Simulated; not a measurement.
{"formula": "CaMnO2Cl", "space_group": "C2/m", "property": "magnetic ground state among collinear orders", "method": {"name": "r²SCAN+U (U = 1.7 eV on Mn)", "program": "dft", "known_error": "On oxides and halides with a U in our tests, it told rightly whether a magnet has a net moment or is an antiferromagnet in 158 of 184, missed measured ordered moments by 0.3 μB on average, and gave an order to 10 of 11 that really have none. Its competing phases and elements may have used any of our builds. Put on one zero, their energies agreed within 0.13 meV per atom in nine of ten, but about one magnetic run in fifty ended in another state."}, "notes": ["The moments are spins alone, and a site's is that within a sphere whose radius is about 0.4 of its atom's shortest bond.", "A label such as O2 counts that element's sites, in the structure's order.", "In our tests on oxides, the gap in r²SCAN with a U missed measured ones by 0.5 eV on average, and was about as often too wide as too narrow."], "caution": "Some of these results are doubtful; see the notes after them.", "structure": {"cell": {"a": 9.826, "b": 3.803, "c": 8.922, "beta": 103.35}, "sites": [["Ca", "4i", 0.1034, 0, 0.2939], ["Mn", "4i", 0.3525, 0, 0.9755], ["O", "4i", 0.1947, 0, 0.0682], ["O", "4i", 0.4746, 0, 0.8424], ["Cl", "4i", 0.1641, 0, 0.6212]], "relaxed_in": "r²SCAN+U (U = 1.7 eV on Mn)", "starting_structure": "a calculated one, made by putting other elements into a structure from the Materials Project or the Crystallography Open Database and relaxing it with the learned potential PET-OMat"}, "values": {"magnetic_order": "antiferromagnetic", "kind_of_order_is_decided_in_this_method": true, "net_moment_μB_per_formula_unit": 0.0, "site_moments_μB": {"Mn": [3.25, -3.25], "O2": [0.07, -0.07]}, "list_of_orders": [{"order": "spins opposed in all of the Mn–Mn pairs at 2.88 Å, none at 3.80 Å and none at 8.41 Å", "energy_meV_per_magnetic_atom": -54}, {"order": "the ground state's order (spins opposed in all of the Mn–Mn pairs at 2.88 Å, none at 3.80 Å and all at 8.41 Å)", "energy_meV_per_magnetic_atom": -54}, {"order": "spins opposed in 1/3 of the Mn–Mn pairs at 2.88 Å, none at 3.80 Å and all at 8.41 Å", "energy_meV_per_magnetic_atom": -32}, {"order": "spins opposed in 1/3 of the Mn–Mn pairs at 2.88 Å, none at 3.80 Å and none at 8.41 Å", "energy_meV_per_magnetic_atom": -32}, {"order": "spins opposed in 2/3 of the Mn–Mn pairs at 2.88 Å, all at 3.80 Å and half at 8.41 Å", "energy_meV_per_magnetic_atom": -32}, {"order": "parallel spins", "energy_meV_per_magnetic_atom": 0}]}, "ground_state": {"method": "r²SCAN+U", "program": "dft", "energy_above_hull_meV_per_atom": 13}, "notes_on_the_results": {"notes": ["By their coarse meshes of k-points, the list's energies can be several meV off.", "Spins are opposed in all of the Mn–Mn pairs at 2.83 Å and in all at 2.88 Å. The spins form alternating (100) layers, 2.0 to 2.8 Å apart. The pairs that O bridges at over 140° are Mn–O–Mn at 3.80 Å (149°), all parallel.", "This is the lowest state found from ten collinear starts. The list's distances and energies, per Mn, are from rougher runs with fewer k-points, on the structure relaxed from parallel spins. With the two compared states relaxed and with the full k-points, this state lies 57 meV per Mn below parallel spins. The list leaves out further states, from −23 up.", "The electrons with a U may settle in several states, and this is the lowest that a search found in this cell."]}}